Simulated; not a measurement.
{"formula": "CsGaCl4", "space_group": "Pnma", "property": "phonon spectrum", "method": {"name": "harmonic phonons by finite displacements in r²SCAN+rVV10", "program": "Our DFT code for the forces and phonopy 4.13 for the interpolation, with our own scripts for the force constants and sums", "known_error": "In our tests of r²SCAN, 11 of 136 crystals with a measured structure had an imaginary mode, and in 7 crystals whose lowest mode was at 20i to 73i cm⁻¹, VASP's lay within 9 cm⁻¹ of it."}, "notes": ["The force constants are from frozen waves at 8 distinct wavevectors, on a superlattice that is at least 14 Å across.", "The LO–TO splitting is from Born charges and ε∞ found by perturbation theory in our DFT code with r²SCAN.", "The optical frequencies at Γ are without the shift of the longitudinal modes.", "The zone's boundary is listed only where a wave doubles the cell.", "The dispersion's lines are in the reciprocal axes of the conventional cell, and run from Γ up to the wave that doubles the primitive cell. A point with * is interpolated, which is least sure for the lowest branches, and can make a real mode imaginary. At ζ = 0 the longitudinal modes have their shift for that direction.", "A negative frequency is an imaginary one.", "Wavevectors q are in the reciprocal axes of the conventional cell.", "The remaining notes are on the crystal's structure and ground state.", "The gap of a halide in r²SCAN+rVV10 is typically 25 to 35% too narrow, by our tests."], "caution": "Some of these results are doubtful; see the notes after them.", "values": {"has_imaginary_modes": true, "most_imaginary_frequency_cm-1": -11, "most_imaginary_at": "q = (0, 1/2, 1/2)", "highest_frequency_cm-1": 405, "optical_frequencies_at_gamma_cm-1": [13, 19, 20, 21, 24, 24, 27, 31, 37, 39, 42, 44, 46, 47, 48, 53, 55, 59, 59, 59, 60, 61, 62, 63, 64, 70, 70, 70, 73, 79, 80, 83, 90, 116, 116, 119, 120, 122, 123, 126, 127, 139, 142, 148, 150, 150, 151, 151, 158, 158, 159, 164, 165, 346, 346, 350, 351, 363, 363, 369, 370, 370, 372, 379, 384, 384, 385, 393, 398], "highest_longitudinal_frequency_at_gamma_cm-1": 405, "frequencies_at_zone_boundary_cm-1": {"q = (0, 1/2, 1/2)": [-11, -11, 22, 22, 29, 29, 32, 32, 37, 37, 37, 37, 40, 40, 46, 46, 48, 48, 54, 54, 59, 59, 62, 62, 64, 64, 74, 74, 76, 76, 77, 77, 83, 83, 90, 90, 114, 114, 117, 117, 126, 126, 127, 127, 145, 145, 146, 146, 147, 147, 153, 153, 157, 157, 162, 162, 346, 346, 346, 346, 367, 367, 372, 372, 373, 373, 387, 387, 388, 388, 392, 392], "q = (1/2, 0, 0)": [10, 10, 19, 19, 20, 20, 22, 22, 34, 34, 35, 35, 39, 39, 42, 42, 45, 45, 53, 53, 55, 55, 59, 59, 64, 64, 65, 65, 68, 68, 71, 71, 81, 81, 91, 91, 118, 118, 119, 119, 122, 122, 126, 126, 140, 140, 149, 149, 150, 150, 155, 155, 160, 160, 168, 168, 346, 346, 350, 350, 363, 363, 369, 369, 371, 371, 384, 384, 386, 386, 403, 403], "q = (0, 0, 1/2)": [14, 14, 15, 15, 24, 24, 26, 26, 30, 30, 34, 34, 42, 42, 46, 46, 47, 47, 53, 53, 55, 55, 60, 60, 61, 61, 64, 64, 66, 66, 73, 73, 81, 81, 87, 87, 115, 115, 122, 122, 123, 123, 124, 124, 145, 145, 146, 146, 151, 151, 158, 158, 160, 160, 165, 165, 347, 347, 349, 349, 363, 363, 369, 369, 375, 375, 382, 382, 391, 391, 396, 396], "q = (1/2, 0, 1/2)": [15, 15, 16, 16, 20, 20, 24, 24, 33, 33, 38, 38, 39, 39, 42, 42, 51, 51, 53, 53, 56, 56, 58, 58, 64, 64, 65, 65, 65, 65, 73, 73, 80, 80, 86, 86, 116, 116, 120, 120, 123, 123, 124, 124, 145, 145, 146, 146, 153, 153, 154, 154, 164, 164, 164, 164, 347, 347, 349, 349, 363, 363, 369, 369, 377, 377, 379, 379, 386, 386, 401, 401], "q = (0, 1/2, 0)": [16, 16, 16, 16, 26, 26, 29, 29, 31, 31, 40, 40, 45, 45, 46, 46, 49, 49, 50, 50, 54, 54, 58, 58, 71, 71, 71, 71, 78, 78, 83, 83, 83, 83, 88, 88, 112, 112, 117, 117, 128, 128, 128, 128, 144, 144, 145, 145, 149, 149, 152, 152, 157, 157, 162, 162, 346, 346, 346, 346, 368, 368, 370, 370, 380, 380, 381, 381, 388, 388, 392, 392], "q = (1/2, 1/2, 0)": [16, 16, 16, 16, 30, 30, 30, 30, 35, 35, 35, 35, 40, 40, 40, 40, 49, 49, 49, 49, 61, 61, 61, 61, 72, 72, 72, 72, 78, 78, 78, 78, 86, 86, 86, 86, 115, 115, 115, 115, 128, 128, 128, 128, 145, 145, 145, 145, 150, 150, 150, 150, 160, 160, 160, 160, 346, 346, 346, 346, 370, 370, 370, 370, 378, 378, 378, 378, 392, 392, 392, 392], "q = (1/2, 1/2, 1/2)": [18, 18, 18, 18, 29, 29, 29, 29, 40, 40, 40, 40, 44, 44, 44, 44, 48, 48, 48, 48, 57, 57, 57, 57, 69, 69, 69, 69, 79, 79, 79, 79, 87, 87, 87, 87, 115, 115, 115, 115, 126, 126, 126, 126, 145, 145, 145, 145, 150, 150, 150, 150, 160, 160, 160, 160, 346, 346, 346, 346, 368, 368, 368, 368, 380, 380, 380, 380, 392, 392, 392, 392]}, "dispersion_cm-1": {"(ζ, 0, 0)": {"ζ = 0": [0, 0, 0, 13, 20, 21, 24, 24, 24, 27, 31, 37, 39, 42, 44, 46, 47, 48, 53, 55, 59, 59, 59, 60, 61, 62, 63, 64, 70, 70, 70, 73, 79, 80, 90, 90, 116, 116, 119, 120, 122, 123, 126, 127, 139, 142, 148, 150, 150, 151, 151, 159, 159, 164, 165, 170, 346, 346, 350, 351, 363, 363, 369, 370, 370, 372, 381, 384, 384, 393, 398, 405], "ζ = 1/4*": [5, 12, 15, 16, 16, 21, 22, 24, 27, 29, 33, 36, 39, 40, 44, 45, 45, 49, 53, 55, 56, 58, 58, 60, 60, 63, 64, 65, 68, 70, 70, 72, 77, 86, 87, 92, 116, 117, 118, 121, 121, 123, 126, 127, 139, 142, 148, 150, 150, 150, 153, 158, 159, 162, 167, 169, 346, 346, 350, 351, 363, 363, 369, 370, 370, 371, 382, 384, 384, 390, 400, 405], "ζ = 1/2": [10, 10, 19, 19, 20, 20, 22, 22, 34, 34, 35, 35, 39, 39, 42, 42, 45, 45, 53, 53, 55, 55, 59, 59, 64, 64, 65, 65, 68, 68, 71, 71, 81, 81, 91, 91, 118, 118, 119, 119, 122, 122, 126, 126, 140, 140, 149, 149, 150, 150, 155, 155, 160, 160, 168, 168, 346, 346, 350, 350, 363, 363, 369, 369, 371, 371, 384, 384, 386, 386, 403, 403]}, "(0, ζ, 0)": {"ζ = 0": [0, 0, 0, 19, 20, 21, 24, 24, 27, 27, 31, 37, 39, 42, 44, 46, 47, 47, 53, 55, 59, 59, 60, 61, 62, 63, 63, 64, 70, 70, 70, 76, 79, 80, 83, 90, 116, 116, 119, 121, 122, 123, 126, 127, 139, 148, 150, 150, 151, 151, 153, 158, 159, 159, 164, 165, 345, 346, 350, 351, 363, 369, 370, 370, 372, 379, 384, 384, 385, 386, 393, 398], "ζ = 1/4*": [10, 13, 17, 17, 18, 24, 25, 28, 29, 37, 37, 39, 39, 45, 45, 46, 46, 48, 50, 53, 56, 58, 60, 60, 65, 69, 69, 70, 75, 75, 76, 78, 81, 81, 82, 86, 114, 114, 118, 120, 124, 126, 127, 128, 142, 147, 148, 148, 149, 150, 154, 155, 157, 158, 163, 164, 345, 346, 348, 349, 366, 369, 370, 371, 374, 380, 382, 385, 386, 388, 391, 396], "ζ = 1/2": [16, 16, 16, 16, 26, 26, 29, 29, 31, 31, 40, 40, 45, 45, 46, 46, 49, 49, 50, 50, 54, 54, 58, 58, 71, 71, 71, 71, 78, 78, 83, 83, 83, 83, 88, 88, 112, 112, 117, 117, 128, 128, 128, 128, 144, 144, 145, 145, 149, 149, 152, 152, 157, 157, 162, 162, 346, 346, 346, 346, 368, 368, 370, 370, 380, 380, 381, 381, 388, 388, 392, 392]}, "(0, 0, ζ)": {"ζ = 0": [0, 0, 0, 13, 19, 20, 21, 24, 27, 30, 31, 37, 39, 42, 44, 46, 47, 47, 53, 55, 59, 59, 60, 60, 61, 62, 63, 70, 70, 70, 70, 73, 79, 82, 83, 90, 116, 117, 119, 120, 122, 123, 126, 127, 139, 142, 148, 150, 151, 151, 158, 158, 159, 159, 165, 165, 345, 346, 350, 351, 363, 363, 369, 370, 372, 379, 384, 384, 385, 389, 393, 401], "ζ = 1/4*": [8, 10, 18, 18, 19, 19, 21, 25, 26, 31, 32, 39, 39, 42, 43, 45, 46, 50, 52, 54, 55, 57, 59, 61, 63, 63, 64, 67, 68, 68, 70, 75, 80, 81, 84, 89, 115, 116, 120, 121, 122, 123, 125, 126, 141, 144, 147, 149, 151, 151, 158, 158, 159, 159, 165, 165, 346, 347, 349, 350, 363, 363, 369, 370, 373, 378, 382, 383, 388, 390, 394, 399], "ζ = 1/2": [14, 14, 15, 15, 24, 24, 26, 26, 30, 30, 34, 34, 42, 42, 46, 46, 47, 47, 53, 53, 55, 55, 60, 60, 61, 61, 64, 64, 66, 66, 73, 73, 81, 81, 87, 87, 115, 115, 122, 122, 123, 123, 124, 124, 145, 145, 146, 146, 151, 151, 158, 158, 160, 160, 165, 165, 347, 347, 349, 349, 363, 363, 369, 369, 375, 375, 382, 382, 391, 391, 396, 396]}}, "density_of_states": {"bin_width_cm-1": 25, "percent_of_modes": [7, 18, 16, 8, 7, 11, 10, 0, 0, 0, 0, 0, 0, 5, 7, 10, 0], "percent_imaginary": 0.4}, "mean_frequency_cm-1": null, "zero_point_energy_meV_per_atom": null, "vibrational_entropy_J_per_K_mol_atoms": null, "isochoric_heat_capacity_J_per_K_mol_atoms": null}, "structure": {"cell": {"a": 11.607, "b": 7.006, "c": 9.259}, "sites": [["Cs", "4c", 0.1796, 0.25, 0.1707], ["Ga", "4c", 0.0741, 0.25, 0.6927], ["Cl", "4c", 0.2262, 0.25, 0.555], ["Cl", "4c", 0.4136, 0.25, 0.9283], ["Cl", "8d", 0.0835, 0.0002, 0.8334]], "relaxed_in": "r²SCAN+rVV10", "starting_structure": "a measured one from the Crystallography Open Database"}, "ground_state": {"method": "r²SCAN+rVV10", "program": "our DFT code", "energy_above_hull_meV_per_atom": 0, "magnetic_order": "none"}, "notes_on_the_results": {"notes": ["There are imaginary modes at 1 of the 8 wavevectors that were calculated. The lowest calculated mode is 11i cm⁻¹ at q = (0, 1/2, 1/2). It has 71% of its kinetic energy on Cl and 20% on Cs. Cl moves furthest. So the crystal would probably distort at 0 K, unless zero-point motion prevents it. Heat can make such a structure stable, which harmonic phonons can't show.", "The sums over the modes don't count as values, since they need every mode to be real. With every imaginary mode, which is 0.4% of all, taken as a real one of the same size, the sums over the zone give a mean frequency of 147 cm⁻¹, a zero-point energy of 27.3 meV per atom, and at 298 K an entropy of 44.6 and a heat capacity of 23.3 J/(K·mol of atoms). The lowest gap in the spectrum runs from 92 to 112 cm⁻¹."]}, "run_times": {"this_property": ["Our DFT code, r²SCAN+rVV10 single point (24 atoms, 16 k-points): 34 s on 4 vCPUs (AMD EPYC).", "Our DFT code, r²SCAN+rVV10 single point, 93 runs: from 10 s (24 atoms, 16 k-points) to 34 s (48 atoms, 8 k-points) on 16 vCPUs, summing to 27 min.", "Our DFT code, r²SCAN DFPT permittivity and Born charges with their ground state (24 atoms, 18 k-points, further k-points of its own for the field's response): 39 s on 16 vCPUs (AMD EPYC).", "phonopy, phonon spectrum and thermal properties from given force constants (24 atoms): 6 s on 4 vCPUs (AMD EPYC).", "phonopy, phonon density of states from given force constants (24 atoms): 3 s on 4 vCPUs (AMD EPYC).", "phonopy, phonon dispersion from given force constants (24 atoms): 2 s on 4 vCPUs (AMD EPYC).", "Together these used 7.5 vCPU-hours."]}}